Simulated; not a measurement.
{"formula": "V2MnGa", "space_group": "Immm", "property": "plasma frequency and Fermi velocity", "method": {"name": "r²SCAN", "program": "The DFT code and BoltzTraP2 26.3.1", "known_error": "In our tests on 28 metals, its plasma frequencies missed the measured ones by 13% in the median and were mostly too high, most of all in the magnets Fe and FeSn, at 1.7 and 2.6 times the measured."}, "notes": ["BoltzTraP2 interpolated the bands from 2070 irreducible k-points. The sums over the Fermi surface are at 300 K, without spin–orbit coupling. The plasma frequency is Drude's, unscreened. All electrons are taken to have one mean free path λ, which isn't calculated. Correlations that make electrons heavier are left out.", "These are the figures of the magnetic order that is given, and can change much with that order.", "The remaining notes are on the crystal's structure and ground state.", "r²SCAN can give a metal moments that are too large, or that the real one lacks, and can choose the wrong order.", "r²SCAN's large moments on V made several metals' volumes over 5% too large in our tests."], "structure": {"cell": {"a": 3.18, "b": 4.133, "c": 8.375}, "sites": [["V", "4i", 0, 0, 0.2425], ["Mn", "2b", 0, 0.5, 0.5], ["Ga", "2d", 0.5, 0, 0.5]], "relaxed_in": "r²SCAN", "starting_structure": "a calculated one from the Alexandria database"}, "values": {"plasma_frequency_eV": 3.31, "rms_fermi_velocity_1e5_m_per_s": 2.51, "resistivity_times_mean_free_path_1e-16_ohm_m2": 12.2, "lowest_plasma_frequency_eV": 2.39, "highest_plasma_frequency_eV": 4.09, "resistivity_times_mean_free_path_along_best_axis_1e-16_ohm_m2": 8.24, "resistivity_times_mean_free_path_along_worst_axis_1e-16_ohm_m2": 22.2}, "ground_state": {"method": "r²SCAN", "program": "dft", "energy_above_hull_meV_per_atom": 41, "magnetic_order": "antiferromagnetic"}, "notes_on_the_results": {"notes": ["The plasma frequency is 4.09 eV along a, 3.23 along b and 2.39 along c, with a root mean square of 3.31. On their own k-mesh, these sums have 0.92 states per eV and atom at the Fermi level.", "The resistivity times λ is 8.24 × 10⁻¹⁶ Ω m² along a, 12.5 along b and 22.2 along c, with a harmonic mean of 12.2."]}, "run_times": {"this_property": ["r²SCAN single point with band energies, 9 runs (8 atoms, 780 k-points, spin-polarised): from 11 s (bands at 130 k-points) to 23 s (bands at 792 k-points) on 16 vCPUs, summing to 2.6 min.", "BoltzTraP2, band interpolation and Boltzmann transport, 4 runs (8 atoms, 16 bands): from 6 s (130 irreducible k-points) to 41 s (2,070 irreducible k-points) on 4 vCPUs (AMD EPYC), summing to 60 s.", "Together these used 46 vCPU-minutes."]}}